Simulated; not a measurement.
{"formula": "BaSr4Te5", "space_group": "I4/mmm", "property": "phonon spectrum", "method": {"name": "harmonic phonons by finite displacements in r²SCAN+rVV10", "program": "The DFT code for the forces and phonopy 4.13 for the interpolation, with our own scripts for the force constants and sums", "known_error": "In our tests of r²SCAN on insulators without moments, the highest optical frequency at Γ, without any longitudinal shift, was typically 1.3% from the measured one (91 crystals) and the entropy at 298 K 1.2% (62), with nine in ten within about 6 and 4%, but one soft polar mode was 30% too low."}, "notes": ["The force constants are from frozen waves at 10 distinct wavevectors, on a superlattice that is at least 13 Å across.", "The LO–TO splitting is from Born charges and ε∞ found by perturbation theory with r²SCAN.", "The optical frequencies at Γ are without the shift of the longitudinal modes.", "The sums over the modes are given whether or not the crystal survives to each temperature, and leave out anharmonicity and thermal expansion.", "An instability between the calculated wavevectors could be missed, as could a weak one to a uniform strain.", "The Debye temperature is that of a Debye spectrum with the same mean frequency, and can lie far from the usual one, which rests on the sound waves.", "The dispersion's lines are in the reciprocal axes of the conventional cell, and run from Γ up to the wave that doubles the primitive cell. At ζ = 0 the longitudinal modes have their shift for that direction.", "Wavevectors q are in the reciprocal axes of the conventional cell.", "The values leave out spin–orbit coupling.", "The remaining notes are on the crystal's structure and ground state.", "The gap in r²SCAN+rVV10 is typically 20 to 30% too narrow, by our tests.", "With spin–orbit coupling a gap in r²SCAN+rVV10 is usually too narrow, so it needn't be nearer the real one than the gap without."], "values": {"has_imaginary_modes": false, "highest_frequency_cm-1": 166, "optical_frequencies_at_gamma_cm-1": [30, 30, 31, 31, 45, 45, 48, 48, 73, 77, 80, 88, 112, 112, 112, 113, 113, 114, 114, 115, 115, 117, 126, 128, 128, 140, 144], "highest_longitudinal_frequency_at_gamma_cm-1": 166, "frequencies_at_zone_boundary_cm-1": {"q = (0, 0, 1)": [17, 17, 17, 17, 39, 39, 40, 41, 42, 42, 49, 49, 72, 95, 105, 111, 112, 112, 113, 113, 114, 114, 115, 115, 117, 128, 128, 128, 151, 163], "q = (1/2, 1/2, 0)": [46, 47, 48, 54, 57, 58, 62, 64, 65, 69, 71, 73, 74, 81, 90, 104, 114, 114, 114, 114, 116, 116, 118, 118, 119, 119, 126, 127, 135, 135], "q = (1/2, 0, 1/2)": [53, 58, 71, 72, 80, 80, 81, 81, 85, 89, 90, 90, 90, 90, 92, 95, 96, 97, 100, 104, 107, 108, 113, 119, 120, 131, 134, 138, 144, 144]}, "dispersion_cm-1": {"(ζ, 0, 0)": {"ζ = 0": [0, 0, 0, 30, 30, 31, 31, 45, 45, 48, 48, 73, 77, 80, 88, 112, 112, 113, 113, 114, 114, 115, 115, 117, 125, 126, 128, 140, 144, 161], "ζ = 1/2": [52, 60, 66, 76, 80, 80, 81, 81, 83, 89, 90, 90, 90, 92, 92, 95, 96, 97, 100, 104, 105, 110, 113, 116, 123, 129, 135, 137, 144, 145], "ζ = 1": [17, 17, 17, 17, 39, 39, 40, 41, 42, 42, 49, 49, 72, 95, 105, 111, 112, 112, 113, 113, 114, 114, 115, 115, 117, 128, 128, 128, 151, 163]}, "(ζ, ζ, 0)": {"ζ = 0": [0, 0, 0, 30, 30, 31, 31, 45, 45, 48, 48, 73, 77, 80, 88, 112, 112, 113, 113, 114, 114, 115, 115, 117, 125, 126, 128, 140, 144, 161], "ζ = 1/4": [35, 36, 47, 51, 61, 64, 67, 73, 74, 79, 87, 89, 90, 91, 93, 100, 105, 106, 106, 113, 115, 116, 117, 117, 119, 126, 127, 132, 137, 138], "ζ = 1/2": [46, 47, 48, 54, 57, 58, 62, 64, 65, 69, 71, 73, 74, 81, 90, 104, 114, 114, 114, 114, 116, 116, 118, 118, 119, 119, 126, 127, 135, 135]}, "(0, 0, ζ)": {"ζ = 0": [0, 0, 0, 30, 30, 31, 31, 45, 45, 48, 48, 74, 77, 81, 88, 112, 112, 113, 113, 114, 114, 115, 115, 116, 126, 128, 128, 132, 144, 166], "ζ = 1/2": [9, 9, 21, 24, 24, 36, 36, 44, 44, 48, 48, 59, 75, 88, 97, 112, 112, 113, 113, 113, 114, 114, 115, 115, 125, 128, 128, 128, 148, 164], "ζ = 1": [17, 17, 17, 17, 39, 39, 40, 41, 42, 42, 49, 49, 72, 95, 105, 111, 112, 112, 113, 113, 114, 114, 115, 115, 117, 128, 128, 128, 151, 163]}}, "density_of_states": {"bin_width_cm-1": 10, "percent_of_modes": [0, 0, 1, 2, 5, 7, 10, 10, 9, 9, 12, 16, 9, 7, 3, 1, 0]}, "mean_frequency_cm-1": 94, "mean_frequency_by_element_cm-1": {"Ba": 93, "Sr": 101, "Te": 88}, "debye_temperature_of_the_mean_frequency_K": 180, "widest_gap_cm-1": 0, "zero_point_energy_meV_per_atom": 17.4, "vibrational_free_energy_meV_per_atom": {"50 K": 16, "100 K": 8, "200 K": -22, "298 K": -65, "600 K": -241, "1000 K": -533}, "vibrational_entropy_J_per_K_mol_atoms": {"50 K": 8.4, "100 K": 21.0, "200 K": 36.8, "298 K": 46.5, "600 K": 63.8, "1000 K": 76.5}, "isochoric_heat_capacity_J_per_K_mol_atoms": {"50 K": 14.2, "100 K": 21.3, "200 K": 23.9, "298 K": 24.5, "600 K": 24.8, "1000 K": 24.9}, "isochoric_specific_heat_at_298_K_J_per_g_K": 0.217, "mean_on_site_force_constant_N_per_m": {"Ba": 79, "Sr": 57, "Te": 64}, "rms_displacement_along_one_axis_at_298_K_Å": {"Ba": 0.107, "Sr": 0.114, "Te": 0.109}, "rms_displacement_along_one_axis_at_0_K_Å": {"Ba": 0.04, "Sr": 0.046, "Te": 0.042}, "rms_displacement_by_axis_at_298_K_Å": {"Ba": {"c": 0.114, "perpendicular to c": 0.103}, "Sr": {"c": 0.11, "perpendicular to c": 0.115}, "Te": {"c": 0.109, "perpendicular to c": 0.109}}}, "structure": {"cell": {"a": 4.773, "c": 33.679}, "sites": [["Ba", "2a", 0, 0, 0], ["Sr", "4e", 0, 0, 0.201], ["Sr", "4e", 0, 0, 0.3986], ["Te", "2b", 0, 0, 0.5], ["Te", "4e", 0, 0, 0.1026], ["Te", "4e", 0, 0, 0.2997]], "relaxed_in": "r²SCAN+rVV10", "starting_structure": "a calculated one from the Alexandria database"}, "ground_state": {"method": "r²SCAN+rVV10", "program": "dft", "energy_above_hull_meV_per_atom": 13, "magnetic_order": "none"}, "notes_on_the_results": {"notes": ["The zone's boundary is listed only where a wave doubles the cell. The softest mode there has 53% of its kinetic energy on Te, 26% on Ba and 21% on Sr, and moves the atoms mostly perpendicular to c.", "The spectrum has no gap wider than 6 cm⁻¹."]}, "run_times": {"this_property": ["r²SCAN+rVV10 single point (10 atoms, 256 k-points): 58 s on 4 vCPUs (Intel Xeon).", "r²SCAN+rVV10 single point, 67 runs: from 20 s (10 atoms, 256 k-points) to 7.7 min (40 atoms, 64 k-points) on 16 vCPUs, summing to 2.6 h.", "r²SCAN DFPT permittivity and Born charges with their ground state (10 atoms, 49 k-points, further k-points of its own for the field's response): 32 s on 16 vCPUs (AMD EPYC).", "phonopy, phonon spectrum and thermal properties from given force constants (10 atoms): 3 s on 4 vCPUs (AMD EPYC).", "phonopy, phonon density of states from given force constants (10 atoms): 3 s on 4 vCPUs (AMD EPYC).", "phonopy, phonon dispersion from given force constants (10 atoms): 1 s on 4 vCPUs (AMD EPYC).", "Together these used 42 vCPU-hours."]}}